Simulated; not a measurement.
{"formula": "ZrSiO4", "space_group": "I4_1/amd", "property": "Raman spectrum", "method": {"name": "harmonic modes at Γ, from force constants, Born charges and Raman tensors by perturbation theory in r²SCAN, with Placzek's formula for a powder's areas at 532 nm and 300 K, off resonance", "program": "The DFT code, with our own scripts for the modes, their symmetries and their areas", "known_error": "In our tests on 40 insulators, half of 110 measured Raman lines were met within 1.4%, and nine in ten within 7%; the line of largest area was the one that is measured strongest in 8 of 10 crystals (whose spectra we took from memory), and no efficiency was set against a measured one."}, "notes": ["Strongest means of largest area. Widths aren't calculated, and a narrow line may stand taller.", "The remaining notes are on the crystal's structure and ground state.", "The gap in r²SCAN is typically 20 to 30% too narrow, by our tests."], "values": {"lines_allowed_by_symmetry": 12, "strongest_line_cm-1": 1011, "strongest_line_percent_of_area": 33, "strongest_line_efficiency_1e-9_per_cm_per_sr": 100, "total_efficiency_1e-9_per_cm_per_sr": 310, "lines": [{"frequency_cm-1": 199, "symmetry": "Eg", "area_percent_of_strongest": 13, "kinetic_energy_and_motion": "O 66%, Si 18%, Zr 17%"}, {"frequency_cm-1": 212, "symmetry": "B1g", "area_percent_of_strongest": 12, "kinetic_energy_and_motion": "Zr 97%"}, {"frequency_cm-1": 221, "symmetry": "Eg", "area_percent_of_strongest": 25, "kinetic_energy_and_motion": "Zr 52%, O 42%"}, {"frequency_cm-1": 347, "symmetry": "Eg", "area_percent_of_strongest": 79, "kinetic_energy_and_motion": "O 55%, Zr 27%, Si 18%; stretches Zr–O"}, {"frequency_cm-1": 386, "symmetry": "B1g", "area_percent_of_strongest": 2, "kinetic_energy_and_motion": "O 68%, Si 30%; shifts SiO₄ groups"}, {"frequency_cm-1": 434, "symmetry": "A1g", "area_percent_of_strongest": 63, "kinetic_energy_and_motion": "O 100%; bends SiO₄ groups"}, {"frequency_cm-1": 969, "symmetry": "A1g", "area_percent_of_strongest": 9, "kinetic_energy_and_motion": "O 100%; stretches Si–O symmetrically"}, {"frequency_cm-1": 1011, "symmetry": "B1g", "area_percent_of_strongest": 100, "kinetic_energy_and_motion": "O 64%, Si 35%; stretches Si–O antisymmetrically"}], "other_lines_cm-1": [265, 542, 632, 924], "optical_modes_by_where_symmetry_allows_them": {"Raman": "2A1g + 4B1g + B2g + 5Eg", "infrared": "3A2u + 4Eu", "neither Raman nor infrared": "A1u + A2g + B1u + 2B2u"}, "mean_electronic_permittivity": 3.87}, "measured": ["Measured: electronic permittivity 3.84 (zircon, at optical frequencies, approximate).", "Measured: electronic permittivity 3.84 (zircon, above 10^12 Hz)."], "structure": {"origin_choice": 2, "cell": {"a": 6.624, "c": 5.988}, "sites": [["Zr", "4a", 0, 0.75, 0.125], ["Si", "4b", 0, 0.25, 0.375], ["O", "16h", 0, 0.066, 0.1959]], "relaxed_in": "r²SCAN", "starting_structure": "a measured one from the Crystallography Open Database"}, "ground_state": {"method": "r²SCAN", "program": "dft", "energy_above_hull_meV_per_atom": 0, "magnetic_order": "none"}, "notes_on_the_results": {"notes": ["Of the 12 lines, 8 are described in full. What is described has about 99% of the area, and takes in every line that has 3% of the strongest one's area or more.", "A separate calculation of its harmonic spectrum, by frozen waves, found no imaginary mode at its own wavevectors."]}, "run_times": {"this_property": ["r²SCAN DFPT Γ-point phonons, permittivity and Born charges with their ground state (12 atoms, 4×4×4 k-mesh): 44 s on 16 vCPUs (AMD EPYC).", "r²SCAN DFPT Raman tensors and χ⁽²⁾ with their ground state (12 atoms, 3×3×3 k-mesh, 4×4×4 k-mesh for the field's response in a reduced basis): 2.3 min on 16 vCPUs (AMD EPYC).", "Together these used 48 vCPU-minutes."]}}